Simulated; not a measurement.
{"formula": "MnInF6", "space_group": "P-1", "property": "electric field gradients and quadrupole couplings", "method": {"name": "r²SCAN+U (U = 1.7 eV on Mn)", "program": "dft", "known_error": "In our tests on 74 crystals, none a known magnet or with a U, 83 quadrupole couplings lay typically 10% from the measured ones, but small ones can be far off, and in four salts with nearly degenerate d orbitals Fe's Mössbauer splittings were mostly 1.6 to 3 times too large."}, "notes": ["The gradients are for atoms at rest. Vzz is the tensor's principal value of largest size. A coupling is the size of eQVzz/h, for the isotope's tabulated quadrupole moment Q (Stone, IAEA, INDC(NDS)-0833, 2021). A site's number counts its element's sites in the structure's order.", "Spin–orbit coupling is left out, which can move the gradients at and beside In. In our tests it moved some heavy elements' by next to nothing, and Bi's in Bi₂Se₃ by over half.", "The gradients are those of the magnetic state, whose order, uneven filling of the orbitals or slight distortion can give a site a gradient or an asymmetry that the structure's symmetry forbids. Where it makes a site's atoms differ, the largest is given. An NQR line leaves out the hyperfine field of that order, which would split it.", "The remaining notes are on the crystal's structure and ground state.", "In our tests on five chlorides and bromides, the gap in r²SCAN with a U was up to 1.5 eV too narrow. We have tested no fluoride, whose gap may be several eV too narrow.", "r²SCAN+U can choose the wrong magnetic order, or give one to a crystal that really has none."], "caution": "The crystal's structure or ground state is in some doubt; see the notes after the results.", "structure": {"cell": {"a": 5.09, "b": 5.116, "c": 5.484, "alpha": 89.82, "beta": 62.59, "gamma": 61.94}, "sites": [["Mn", "1a", 0, 0, 0], ["In", "1g", 0, 0.5, 0.5], ["F", "2i", 0.124, 0.1084, 0.2374], ["F", "2i", 0.1342, 0.2331, 0.7654], ["F", "2i", 0.5004, 0.3835, 0.251]], "relaxed_in": "r²SCAN+U (U = 1.7 eV on Mn)", "starting_structure": "a calculated one from the Alexandria database"}, "values": {"sites": {"Mn": {"Vzz_1e21_V_per_m2": -9.14, "asymmetry": 0.05, "isotope": "55Mn", "quadrupole_coupling_size_MHz": 72.9, "highest_NQR_line_MHz": 21.9}, "In": {"Vzz_1e21_V_per_m2": -11.1, "asymmetry": 0.08, "Vzz_axis": "towards a neighbouring F", "isotope": "115In", "quadrupole_coupling_size_MHz": 207, "highest_NQR_line_MHz": 34.5}, "F1": {"Vzz_1e21_V_per_m2": 13.2, "asymmetry": 0.29}, "F2": {"Vzz_1e21_V_per_m2": 13.1, "asymmetry": 0.25}, "F3": {"Vzz_1e21_V_per_m2": 11.8, "asymmetry": 0.22}}}, "ground_state": {"method": "r²SCAN+U", "program": "dft", "energy_above_hull_meV_per_atom": 20, "magnetic_order": "ferromagnetic", "kind_of_order_is_decided_in_this_method": false}, "notes_on_the_results": {"notes": ["By Löwdin's projections, In's p orbital along the axis of Vzz holds 0.32 electrons, and the two across it 0.31 each on average. These counts move charge from anions to cations, so they compare only between sites with like neighbours, and to about 0.03 electron. In our tests an imbalance of under 0.2 electron followed the gradient poorly.", "The remaining notes are on the crystal's structure and ground state.", "The magnetic order is undecided, since the lowest states are too close to rank with confidence.", "The gap depends on the order: in r²SCAN+U and on the same k-points, another state, with opposed spins and no net moment, has a gap that is 0.25 eV wider.", "The electrons with a U may settle in several states, and this is the lowest that a search found in this cell."]}, "run_times": {"this_property": ["r²SCAN+U single point with electric field gradients (8 atoms, 384 k-points, spin-polarised): 33 s on 16 vCPUs (AMD EPYC).", "r²SCAN+U single point (8 atoms, 384 k-points, spin-polarised): 33 s on 16 vCPUs (AMD EPYC).", "Together these used 18 vCPU-minutes."]}}